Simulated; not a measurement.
{"formula": "NiO", "space_group": "Fm-3m", "property": "the bulk modulus, at the volume where the RPA's energy is least", "method": {"name": "the RPA on the bulk modulus, starting from the crystal as relaxed in r²SCAN+U (U = 2.4 eV on Ni)", "program": "VASP 6.6.1; our DFT code", "by_quantity": ["bulk modulus: RPA"], "in_general": "Exact exchange plus correlation in the random-phase approximation (RPA), on r²SCAN's orbitals, at five volumes, without vibrations. The ground state's own method gives the curve's shape. Against measurements listed by Goldzak et al. (2022) and Levämäki et al. (2014), it missed on average by 2% for seven simple insulators, 4% for ten nonmagnetic transition metals and 7% for five soft metals. r²SCAN missed by 3, 8 and 6%. VASP gives the exchange and correlation energies, or our DFT code for a soft metal, and in a check the other repeats them. Our own scripts choose the cells, combine and extrapolate the runs, and fit the curve.", "caveats": ["The error is judged from the energies' scatter and their changes with the settings, and from the error of the volume, on which a modulus depends steeply. It leaves out the RPA's own error."]}, "notes": ["The error is judged from the energies' scatter and their changes with the settings, and from the error of the volume, on which a modulus depends steeply. It leaves out the RPA's own error. The calculations went as far as 125 k-points."], "structure": {"cell": {"a": 4.183}, "sites": [["Ni", "4a", 0, 0, 0], ["O", "4b", 0.5, 0.5, 0.5]], "relaxed_in": "r²SCAN+U (U = 2.4 eV on Ni)", "starting_structure": "a measured one from the Crystallography Open Database"}, "values": {"bulk_modulus_by_the_RPA_in_GPa": 216}, "notes_on_the_results": {"notes": ["VASP calculated the energy by the RPA, with exact exchange, on r²SCAN's orbitals, at 7.49, 8.28, 9.15, 10.11 and 11.17 Å³ per atom. The cell's shape changes as it does under a slight pressure in r²SCAN+U.", "Bulk modulus by the RPA: 216 ± 18 GPa, at zero pressure and without vibrations. That is at 9.15 Å³ per atom, where its energy is least.", "From the same cells r²SCAN+U gives 213 GPa, at its own 9.15 Å³ per atom. The two methods' own moduli differ by no more than the error, so this doesn't settle which is the larger.", "At those volumes the RPA's energy lies 296, 77, 0, 64 and 215 meV per atom above the lowest of them, and r²SCAN+U's figures are 285, 66, 0, 56 and 207.", "It was run with spin, in the magnetic order that it was relaxed in. r²SCAN's orbitals give it up to 1.5 μB on an atom at the smallest volume, and 1.7 at the largest.", "r²SCAN+U's curve is scaled and tilted to fit the RPA's energies, which scatter about it by 4.9 meV per atom. The symmetry is kept, so nothing here tests whether the crystal is stable."], "on_the_method": {"uncertainty_of_the_calculation": {"bulk modulus": "18 GPa"}}}, "run_times": {"this_calculation": ["Our DFT code, r²SCAN+U relaxation in a fixed cell, 5 runs (4 atoms, 1,323 k-points, spin-polarised, 1 step): 8 to 17 s each on 4 vCPUs, summing to 68 s.", "Our DFT code, r²SCAN+U relaxation in a fixed cell, 2 runs (4 atoms, 1,323 k-points, spin-polarised, 1 step): 3 to 6 s each on 16 vCPUs (AMD EPYC)."]}}